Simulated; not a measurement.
{"formula": "CdZn4Se5", "space_group": "I-4m2", "property": "barrier to an ion's migration", "of": {"ion": "Zn", "charge": 2, "mechanism": "interstitial", "path": "the easiest"}, "method": {"name": "r²SCAN in a supercell, on paths from nudged elastic bands in the learned potential PET-MAD", "program": "The DFT code, with UPET 0.3.1 and ASE 3.30 for the paths", "known_error": "For insulators' own interstitials we have compared only four barriers with measurements, and plain r²SCAN was 0.2 to 0.4 eV too low for F in three fluorites, and 0.06 for Ag in AgBr."}, "notes": ["The barrier is the least energy, above the lowest form of one isolated interstitial, at which the hops that were found join into an endless path. The energy to make the interstitial, its binding to other defects, and zero-point motion are left out.", "The supercell has 90 atoms and repeats every 12.2 Å, with the crystal's lattice held. The interstitial is made by adding Zn²⁺, against a uniform background charge, so no polaron goes with it.", "The potential's own figures and the hops' lengths come from structures that the learned potential PET-MAD relaxed and DFT didn't. The potential was trained on r²SCAN, and has no notion of charge.", "The search follows a limited number of forms and hops, and can miss a lower path.", "Fixed settings of the search for hops, unless a run says otherwise: BFGS relaxes the defect's forms to 0.015 eV/Å or for 150 steps, whichever comes first. Each hop is first relaxed halfway along, in up to 5 of the roomiest ways past the atoms in between. Only hops that may bear on a barrier, and a few more, get a band, by one of those ways. Another way gets one only if its middle lies below that band's top, so a lower way can be missed. A band starts with 5 to 9 images between its ends, and has springs of 1 eV/Å² and the improved tangent. FIRE moves it to 0.3 eV/Å or for 25 steps, and then, with its top image climbing and looser limits for the others, to 0.04 eV/Å or for 80 steps. A band that passes a resting place is split there. A top image that hasn't settled is then moved on its own, by BFGS. A hop is given up if its ends relax to other places, if over 0.12 eV/Å is left on its top image, or if an atom jumps over 2.2 Å between images. In a larger cell BFGS relaxes each form and saddle to 0.01 eV/Å or for 110 steps, with a saddle kept from moving along its unstable mode, or along its band if none is found. It counts as lost there if its fastest atom's distance to one of its 4 nearest neighbours changes by over 0.3 Å. Any band still running 120 minutes into the search is stopped, and so is any relaxation at 180 minutes.", "Fixed settings of the denser bands in PET-MAD: up to 12 hops that still have no saddle, and may decide the easiest path or the barrier that was asked for, get such bands from two starts, and keep the lower. Those have 7 to 35 images between their ends, whatever number the run has set, and springs of 5 eV/Å². FIRE moves them whole for up to 250 steps, and only then do their top images climb, by BFGS. They are given up 220 minutes into the search, and in this potential the search's other two limits on time are 180 minutes longer than usual.", "Fixed settings of DFT's correction of a hop: it takes up to 10 quasi-Newton steps, which start from the potential's force constants and move no atom over 0.2 Å. They end once the next is predicted to change the energy by under 0.02 eV, or 0.06 after the last that is allowed, and that change is added. A saddle whose first forces reach 0.15 eV/Å (rms) is also tested by a step off it, if any step is left.", "The remaining notes are on the crystal's structure and ground state.", "The gap in r²SCAN is typically 20 to 30% too narrow, by our tests."], "caution": "Some of these results are doubtful; see the notes after them.", "values": {"barrier_eV": 0.65, "path_crosses_the_crystal": "along a, or along a like direction in a separate row", "hops_calculated_in_DFT": [{"between": "form A and form D", "length_Å": 2.35, "direction": "in the ac plane", "saddle_above_the_lowest_form_eV": 0.65}, {"between": "form B and form B", "length_Å": 4.0, "saddle_above_the_lowest_form_eV": 0.7}, {"between": "form B and form B", "length_Å": 4.06, "direction": "along a", "saddle_above_the_lowest_form_eV": 0.7}, {"between": "form B and form B", "length_Å": 4.06, "direction": "along a", "saddle_above_the_lowest_form_eV": 0.7}, {"between": "form A and form B", "length_Å": 4.03, "saddle_above_the_lowest_form_eV": 0.72}, {"between": "form A and form A", "length_Å": 4.06, "direction": "along a", "saddle_above_the_lowest_form_eV": 0.72}, {"between": "form D and form D", "atoms_move_by_Å": [2.39, 2.39], "saddle_above_the_lowest_form_eV": 0.78}, {"between": "form A and form A", "atoms_move_by_Å": [2.87, 2.87], "saddle_above_the_lowest_form_eV": 0.78}, {"between": "form A and form D", "atoms_move_by_Å": [2.87, 2.39], "saddle_above_the_lowest_form_eV": 0.79}, {"between": "form C and form D", "length_Å": 2.71, "saddle_above_the_lowest_form_eV": 0.8}], "energy_above_the_lowest_form_eV": {"form A": 0.0, "form B": 0.14, "form D": 0.64}, "neighbours_of_the_moving_ion": {"at_the_limiting_saddle": "5 Se at 2.61 to 2.78 Å and 2 Cd at 2.96 Å", "nearest_other_atom_there": "Zn at 2.64 Å", "nearest_Se_there_had_they_not_moved": "2.59 to 2.89 Å"}, "by_the_learned_potential_alone": {"barrier_without_size_correction_eV": 0.6, "energies_along_the_limiting_hop_without_size_correction_eV": [0.0, 0.13, 0.31, 0.45, 0.56, 0.6, 0.58], "limiting_hop_bows_by_Å": 0.0}}, "structure": {"cell": {"a": 4.057, "c": 28.986}, "sites": [["Cd", "2a", 0, 0, 0], ["Zn", "4e", 0, 0, 0.2019], ["Zn", "4e", 0, 0, 0.3944], ["Se", "2c", 0, 0.5, 0.25], ["Se", "4f", 0, 0.5, 0.0578], ["Se", "4f", 0, 0.5, 0.6537]], "relaxed_in": "r²SCAN", "starting_structure": "a calculated one from the Materials Project"}, "ground_state": {"method": "r²SCAN", "program": "dft", "energy_above_hull_meV_per_atom": 9, "magnetic_order": "none"}, "notes_on_the_results": {"notes": ["As the potential relaxes it in this supercell, without DFT, the interstitial can rest in several forms. Form A is at (0.50, 0.50, 0.40), with 4 Se at 2.47 Å, 1 Cd at 3.17 Å and 5 Zn at 2.99 to 3.03 Å. Form B, which is 0.11 eV higher, is at (0.00, 0.00, 0.30), with 4 Se at 2.47 Å and 6 Zn at 2.95 to 3.01 Å. Form C, which is 0.19 eV higher, is at (0.50, 0.50, 0.00), with 4 Se at 2.53 Å, 4 Cd at 3.10 Å and 2 Zn at 3.16 Å. Form D, which is 0.58 eV higher, is at (0.50, 0.00, 0.44), with 5 Se at 2.65 to 2.89 Å, 2 Cd at 2.79 Å and 2 Zn at 2.62 Å.", "For the lowest interstitial, 1 of the other forms and 1 of the other saddles, DFT's energy is that of a structure which the potential relaxed and DFT didn't, since DFT's forces on it were already small.", "The barrier isn't corrected for the strain between the defect and its periodic copies, which is often worth 0.1 eV. The potential's correction, from a cell of 180 atoms (16.9 Å), wasn't applied, since not every form and saddle could be followed into that cell. With the larger cell's energies, the potential's own barrier would go from 0.60 to 0.69 eV. No elastic band was run there, and its forms and saddles were only relaxed again, so one of them may have turned into another.", "On the potential's interstitial and saddle, r²SCAN found forces of 0.09 eV/Å (rms). Relaxing the saddle in r²SCAN moved atoms by up to 0.40 Å. That took 2 steps for the saddle.", "Of 40 candidate hops, the potential has a finished band for 31. The search dropped 5 of the 40 beforehand, for lying over about 5 eV halfway or for sliding to another resting place. With no correction for the cell's size, it has the limiting hop's top at 0.60 eV. The lowest hops that this calculation left to the potential are one from form A to form A, in which 2 atoms move together, by 2.87 and 2.87 Å, with its top at 0.77 eV; one from form A to form B, in which 2 atoms move together, by 2.87 and 2.79 Å, at 0.85 eV; one from form A to form C, in which 2 atoms move together, by 3.06 and 2.87 Å, at 0.85 eV. Those with no finished band include one from form B to form D, in which 2 atoms move, by 2.79 and 2.39 Å, whose roughly relaxed middle lies at 1.04 eV.", "By the potential alone, on structures that it relaxed and with its size corrections, joining hops into one network in the ab plane takes 0.06 eV more than its own easiest path.", "Joining hops into one network in all three directions takes 0.88 eV with a size correction, by a calculation that rests partly on structures which only the potential relaxed.", "In the supercell the potential has 0.60 eV for the saddle that limits its own easiest path, and on the same structures, with no atom moved, a second potential, PET-OMat, has 0.26 eV.", "The remaining notes are on the crystal's structure and ground state.", "Learned potentials relaxed some other structures of this formula and put them higher, and DFT didn't calculate them, so one may still be lower."]}, "run_times": {"this_property": ["The learned potential PET-MAD, relaxations and nudged elastic bands for an interstitial's hops, then single points of the smaller cell in PET-OMat (91 atoms, at least 31 paths, minima and saddles relaxed again with 181 atoms): 85 min on 16 vCPUs (AMD EPYC).", "The learned potential PET-MAD, finite-difference Hessian to precondition DFT's steps, 13 runs (91 atoms): 55 to 85 s each on 4 vCPUs, summing to 13 min.", "r²SCAN single point, 26 runs (91 atoms, 1 k-point, charged cell): 18 to 29 s each on 16 vCPUs (AMD EPYC), summing to 10 min.", "Together these used 26 vCPU-hours."]}}